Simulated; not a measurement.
{"formula": "Na2SrZnSb2", "space_group": "Pmc2_1", "property": "relaxed structure and formation energy", "method": {"name": "r²SCAN+rVV10", "program": "dft"}, "notes": ["A learned potential took the relaxation's first steps, and DFT finished it. No distortion of lower symmetry was looked for, except any that an order of spins or orbitals brings, so the crystal may be unstable against one.", "The values with spin–orbit coupling rest on a further run, with no atom moved. All the others leave it out.", "The hull is built from a list of measured and predicted phases of these elements, in the same method. Most of those were relaxed by a learned potential and then loosely by DFT, which in a few left the potential's cell as it was.", "A label such as Na1 counts that element's sites, in the structure's order.", "The formation energy is relative to bcc Na, fcc Sr (ferromagnetic in r²SCAN+rVV10, unlike the real metal; the moments lower that metal by about 8 meV per Sr atom), hcp Zn and rhombohedral Sb.", "Our list of phases has no other structure of this formula, so none was compared.", "Its two gaps alone don't show whether spin–orbit coupling has inverted the bands.", "With spin–orbit coupling a gap in r²SCAN+rVV10 is usually too narrow, unless the bands are inverted, so it needn't be nearer the real one than the gap without."], "caution": "Some of these results are doubtful; see the notes after them.", "structure": {"cell": {"a": 4.673, "b": 8.836, "c": 7.993}, "sites": [["Na", "2a", 0, 0.158, 0], ["Na", "2b", 0.5, 0.077, 0.3244], ["Sr", "2a", 0, 0.4496, 0.3492], ["Zn", "2b", 0.5, 0.3204, 0.6994], ["Sb", "2a", 0, 0.1708, 0.6188], ["Sb", "2b", 0.5, 0.3739, 0.0658]], "relaxed_in": "r²SCAN+rVV10", "before_relaxation": {"source": "a calculated one, made by putting other elements into a structure from the Materials Project or the Crystallography Open Database and relaxing it with the learned potential PET-OMat", "space_group": "Pmc2_1", "cell": {"a": 4.741, "b": 9.011, "c": 8.049}, "sites": [["Na", "2a", 0, 0.1576, 0], ["Na", "2b", 0.5, 0.0877, 0.3258], ["Sr", "2a", 0, 0.4504, 0.3495], ["Zn", "2b", 0.5, 0.3214, 0.6959], ["Sb", "2a", 0, 0.1712, 0.6176], ["Sb", "2b", 0.5, 0.3758, 0.0649]]}}, "values": {"formation_energy_eV_per_atom": -0.724, "energy_above_hull_meV_per_atom": 0, "cohesive_energy_eV_per_atom": 2.64, "band_gap_eV": 0.43, "gap_is_direct": true, "least_direct_gap_eV": 0.43, "density_g_per_cm3": 4.45, "volume_Å3_per_atom": 27.51, "magnetic_order": "none", "formation_energy_with_spin_orbit_eV_per_atom": -0.724, "band_gap_with_spin_orbit_eV": 0.27, "least_direct_gap_with_spin_orbit_eV": 0.27, "dimensions_of_bonding": 3, "is_polar": true, "nearest_neighbours_Å": {"Zn–Sb": 2.76, "Na–Sb": 3.05, "Sr–Sb": 3.27}, "neighbours": {"Na1": "4 Sb (1 at 3.05 and 3 at 3.06 Å), 4 Na (2 at 3.43 and 2 at 3.56 Å), 2 Zn at 3.65 Å and 2 Sr at 3.67 and 3.80 Å", "Na2": "5 Sb (1 at 3.34, 2 at 3.42 and 2 at 3.60 Å), 4 Na (2 at 3.43 and 2 at 3.56 Å), 2 Zn at 3.65 and 3.69 Å and 2 Sr at 4.04 Å", "Sr": "5 Sb (1 at 3.27, 2 at 3.30 and 2 at 3.32 Å), 4 Zn (2 at 3.32 and 2 at 3.82 Å) and 4 Na (1 at 3.67, 1 at 3.80 and 2 at 4.04 Å) [1 more Sb at 3.83 Å]", "Zn": "4 Sb (2 at 2.76, 1 at 2.90 and 1 at 2.97 Å), 4 Sr (2 at 3.32 and 2 at 3.82 Å) and 4 Na (3 at 3.65 and 1 at 3.69 Å)", "Sb1": "2 Zn at 2.76 Å (116° apart), 6 Na at 3.05 to 3.60 Å and 1 Sr at 3.27 Å [1 more Sr at 3.83 Å]", "Sb2": "2 Zn at 2.90 and 2.97 Å, 3 Na (2 at 3.06 and 1 at 3.34 Å) and 4 Sr (2 at 3.30 and 2 at 3.32 Å)"}, "lowest_mixture_of_other_formulas": [{"formula": "Na11Zn2Sb5", "space_group": "P-1", "share_of_atoms": 0.5, "formation_energy_eV_per_atom": -0.522, "structure_is_from": "OQMD"}, {"formula": "Sr2ZnSb2", "space_group": "Ibam", "share_of_atoms": 0.417, "formation_energy_eV_per_atom": -1.017, "structure_is_by_analogy": true}, {"formula": "NaZnSb", "space_group": "Pnma", "share_of_atoms": 0.083, "formation_energy_eV_per_atom": -0.402, "structure_is_by_analogy": true}], "energy_above_that_mixture_meV_per_atom": -6}, "notes_on_the_results": {"notes": ["With a gap as narrow as this crystal's, r²SCAN+rVV10 can put the wrong valley lowest, as it does in Ge.", "The NaZnSb in the mixture lies 11 meV per atom below a measured form, which is in space group P4/nmm (COD 7221369).", "The relaxed crystal is itself among the listed phases, one from Alexandria.", "No moments survive from a start with parallel spins.", "The band gap is direct, at Γ.", "In r²SCAN+rVV10, a gap as narrow as this crystal's is often half the real one, or less."], "on_the_method": {"known_error": "On compounds with a large volume per atom in our tests, it missed measured formation enthalpies by 0.06 eV per atom and volumes by 1.7% on average. Its competing phases and elements may have used any of our builds. Put on one zero, their energies agreed within 0.13 meV per atom in nine of ten, but about one magnetic run in fifty ended in another state."}}, "run_times": {"relaxation_and_ground_state": ["r²SCAN+rVV10 single point, 3 runs (12 atoms): from 21 s (54 k-points) to 60 s (45 k-points, spin-polarised) on 4 vCPUs (Intel Xeon), summing to 1.9 min.", "r²SCAN+rVV10 relaxation (12 atoms, 60 k-points, 5 steps): 15 s on 16 vCPUs (Intel Xeon).", "r²SCAN+rVV10 single point with band energies (12 atoms, 72 k-points, bands at 102 k-points): 32 s on 16 vCPUs (Intel Xeon).", "r²SCAN+rVV10 single point with band energies (12 atoms, 72 k-points, bands at 4 k-points): 24 s on 4 vCPUs (Intel Xeon).", "r²SCAN+rVV10+SOC single point with band energies, 2 runs (12 atoms, 54 k-points): 32 s (with a search for the band edges over many further k-points) and 34 s (bands at 11 k-points) on 16 vCPUs (Intel Xeon).", "Together these used 39 vCPU-minutes."]}}